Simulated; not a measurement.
{"fragment": "AlH3F", "formula": "AlH3F", "face": "IrAl(110)", "about": "Part of a network of reactions for the thermal atomic layer deposition of IrAl on itself. The slab was cut from the crystal at rev-vdW-DF2's lattice (a = 3.006 Å), and is 6.5 Å thick, with its lowest 50% of atoms held and Al and Ir outermost. In rev-vdW-DF2 it had the lowest surface energy, by only 1 to 3%, of 8 endings of 5 low-index faces that aren't polar, each in its smallest cell, at chemical potentials midway between those of the film's equilibria with its two neighbouring solids. In rev-vdW-DF2's tests of this slab with Cl, CO and an adatom, a finer k-mesh than the energies' moved an energy of adsorption by up to 0.04 eV (2.2%), a wider cell (where the site was the same) by 0.02 eV (1.0%), and more held layers by 0.08 eV (4.1%), where the percentages are of those energies' mean size.", "method": "Plane-wave PAW DFT. rev-vdW-DF2 made the structures and vibrations, from starts that learned potentials proposed, and r²SCAN+rVV10, optB88-vdW and RPBE are single points on those structures. optB88-vdW is close kin to rev-vdW-DF2, so their agreement shows little, and RPBE has no dispersion, so it binds large fragments too weakly. A star marks what is adsorbed. Each fragment is alone in its cell on a clean face, where a film that grows is crowded and rough. Energies are electronic, with no zero-point energy unless they say so. The slab is Al32Ir32, with its lowest 32 atoms held, in a cell of 1.02 nm² by 22.5 Å, with a dipole correction. Its k-mesh is 2×2 shifted for structures and 3×3 for energies, which are extrapolated from a Gaussian smearing of 0.2 eV. Each energy had a search for lower electronic states. rev-vdW-DF2's also tested for a magnet, and the other methods have spin only where it found one. Free molecules and solids were relaxed in rev-vdW-DF2 too, in cells and meshes of their own, and each method has one cutoff for them and the slab. Atoms count as bonded within 1.22 times the sum of their covalent radii plus 0.1 Å, and hollows of different stacking aren't told apart. Wavenumbers are with the slab held still, so by the reduced mass the stretch of a bond to one of its atoms is too low, by up to about half where that atom is much the lighter.", "search": "The learned potential PET-MAD relaxed 40 starts, which were made by docking it at random sites. It then tried 16 changes to the lowest. Another learned potential relaxed 96 more starts. DFT relaxed 2 of the proposed structures.", "known_errors": ["Against 9 binding energies of H, O and small molecules on Ru, Rh and Ir, derived from measurements, the mean absolute error was 0.33 eV (29% of the mean size) in rev-vdW-DF2, 0.49 (43%) in r²SCAN+rVV10, 0.33 (29%) in optB88-vdW and 0.29 (25%) in RPBE. In rev-vdW-DF2, all of them were too strong. RPBE's error is mostly that of NH₃ and two alkanes, which it binds too weakly or not at all. In rev-vdW-DF2, 7 differences between them of over 0.2 eV (0.61 on average) were 25% off, and 100% had the right sign. So rev-vdW-DF2 missed our pass mark (0.2 eV and 25%, with differences under 50% off and 85% right in sign). Trends between faces are barely tested. No measured case had a halogen, a precursor or a large ligand, or was on Mo or a compound.", "In all 26 whole reactions that were checked against tabulated enthalpies (of metal halides, carbonyls and RuO₄), all four methods put the way from the gaseous precursor to the film too far uphill, by a mean 1.6 to 1.9 eV a molecule (47% to 57% of the mean size). Their spread doesn't show this error, and how it's shared among the steps is unknown.", "A random 75 early fragments were searched again, about three times as hard and from another seed. In rev-vdW-DF2 that found a state over 0.1 eV lower (3% of a mean formation energy) in 6 of them, by at most 0.8 eV. The larger ones among them had had about 50 to 65 starts on PET-MAD, where later ones have 112."], "first_starts_that_became_something_else_on_PET-MAD": {"AlH2F* + H*": 9, "AlHF* + 2 H*": 6, "AlF* + 3 H*": 3, "AlHF* + H2*": 2}, "formation_energy_eV": {"reaction": "Al(solid) + HF(g) + H2(g) → AlH3F*", "rev-vdW-DF2": -4.16, "r²SCAN+rVV10": -4.68, "optB88-vdW": -4.26, "RPBE": -3.47, "range": "1.21 eV, 29% of their mean size (0.52 eV without RPBE)", "signs": "agree"}, "in_rev-vdW-DF2": {"bonded": "Al to 2 Al and 2 Ir; F to 1 Al; H to 1 Ir (×2)", "bonds_to_the_slab_Å": {"Al1–Ir(s)": [2.55, 2.55], "Al1–Al(s)": [2.78, 3.08], "F2–Al(s)": [1.91], "H3–Ir(s)": [1.64], "H4–Ir(s)": [1.64]}, "own_bonds_Å": {"Al1–F2": 1.81, "Al1–H3": 2.01, "Al1–H4": 2.01, "Al1–H5": 1.58}, "bader_charge_e": 0.1, "bader_charges_e": {"Al1": 2.23, "F2": -0.95, "H3": -0.24, "H4": -0.24, "H5": -0.7}, "work_function_eV": {"clean": 5.22, "with_it": 5.22}, "d_band_centre_of_the_bonded_atoms_when_clean_eV": -1.69, "largest_move_of_a_slab_atom_Å": 0.2, "poses_and_their_eV_above_it_on_the_structures_mesh": [["Al to 2 Al and 2 Ir; F to 1 Al; H to 1 Ir (×2)", 0.0], ["Al to 2 Al and 2 Ir; H to 1 Ir (×2); H to 1 Al", 0.24]], "structure_Å": "Al1 0.00 0.00 1.94; F2 1.48 -1.05 2.05; H3 -1.08 -1.64 1.49; H4 1.20 1.55 1.48; H5 -0.56 0.39 3.36; Al(s) -1.91 1.35 -0.08; Al(s) 1.74 -1.23 0.16; Ir(s) -1.04 -1.16 -0.08; Ir(s) 0.74 1.36 -0.08"}, "run_times": ["a search for a fragment's poses with the learned potential PET-MAD (69 atoms): 143 s on 16 vCPUs (AMD EPYC).", "relaxations with a learned potential, and not DFT (69 atoms): 6 s on one shared H100.", "rev-vdW-DF2 relaxation of a slab, 3 runs (64 to 69 atoms): 18 to 61 s each on 16 vCPUs (AMD EPYC).", "rev-vdW-DF2 single point on a slab, with a search for lower electronic states, 3 runs (64 to 69 atoms): 18 to 450 s each on 16 vCPUs (AMD EPYC, Intel Xeon).", "r²SCAN+rVV10 single point on a slab, with a search for lower electronic states, 2 runs (64 to 69 atoms): 67 to 83 s each on 16 vCPUs (AMD EPYC).", "optB88-vdW single point on a slab, with a search for lower electronic states, 2 runs (64 to 69 atoms): 24 to 25 s each on 16 vCPUs (AMD EPYC).", "RPBE single point on a slab, with a search for lower electronic states, 2 runs (64 to 69 atoms): 18 to 66 s each on 16 vCPUs (AMD EPYC, Intel Xeon).", "rev-vdW-DF2 force constants of an adsorbate by finite differences in the DFT code (69 atoms): 217 s on 16 vCPUs (AMD EPYC)."]}